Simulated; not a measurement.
{"formula": "Mg2AlSi2", "space_group": "P4/mbm", "property": "optical response and colour of a metal", "method": {"name": "r²SCAN", "program": "dft", "known_error": "In our tests on 21 metals, its reflectance near 633 nm missed the measured one by 4 percentage points in the median, but by 19 to 28 in copper, TiN and AuAl₂, and in an earlier test by 38 in VN."}, "notes": ["The spectrum is that of independent particles, without local fields or spin–orbit coupling. The free electrons' damping isn't calculated, but taken as 0.1 eV. The transitions between bands are smeared by 0.1 eV, and their lifetimes, which would smooth peaks and dips, are left out.", "A reflectance is a flat surface's at normal incidence, and the colour is that of its mirror reflection in daylight. They and ε are means over polarisations. The film is free-standing and has that mean ε, and the sunlight is AM1.5G. The sphere is far smaller than the wavelength, and a value for a range is a mean over photon energy. The dip is the lowest clear local minimum from 390 to 750 nm, and its place is only rough.", "The lowest plasmon is taken as the first energy at which ε₁ rises through zero with an ε₂ under 2, or under 5 if that zero is sharp. The strongest peak of energy loss can lie far higher."], "values": {"unscreened_plasma_energy_of_free_electrons_eV": 6.01, "least_unscreened_plasma_energy_over_polarisations_eV": 5.69, "polarisation_of_plasmon_and_onset": "along c", "lowest_plasmon_eV": 1.8, "interband_onset_eV": null, "width_of_clear_window_above_plasmon_eV": 0.0, "reflectance_percent": {"450 nm": 68, "550 nm": 60, "633 nm": 50, "650 nm": 49}, "permittivity_at_633_nm": {"ε1": 10, "ε2": 36}, "dip_in_reflectance": {"wavelength_nm": 670, "reflectance_percent": 48}, "interband_ε2": {"0.5 eV": 20, "0.75 eV": 11, "1 eV": 18, "1.25 eV": 17, "1.5 eV": 24, "2 eV": 36, "3 eV": 26, "5 eV": 6.7}, "colour_CIELAB": {"L*": 81, "a*": -4, "b*": -8, "C*": 9}, "sunlight_absorbed_by_an_opaque_piece_percent": 36, "daylight_through_a_10_nm_film_percent": 10, "width_of_hyperbolic_range_eV": 0.05, "absorption_of_a_small_sphere_in_water_um2_per_um3": {"400 to 700 nm": 6.7, "700 to 1350 nm": 6.6}, "mean_interband_ε2_from_800_to_2500_nm": 17}, "structure": {"cell": {"a": 6.514, "c": 4.202}, "sites": [["Mg", "4g", 0.1789, 0.6789, 0], ["Al", "2b", 0, 0, 0.5], ["Si", "4h", 0.373, 0.873, 0.5]], "relaxed_in": "r²SCAN", "starting_structure": "a calculated one from the Alexandria database"}, "ground_state": {"method": "r²SCAN", "program": "dft", "energy_above_hull_meV_per_atom": 124, "magnetic_order": "none"}, "notes_on_the_results": {"notes": ["The free electrons' plasma energy is 6.01 eV (5.7 across c and 6.6 along c). The plasmon is given for light polarised along c, where the crystal conducts best. With the transitions between bands, the lowest plasmon lies at 1.80 eV, where that polarisation's ε₁ rises through zero and ε₂, with the free electrons' part, is 3.6. With such a loss a zero counts only if its width is under a fifth of its energy, and this one's width is 0.24 eV, which depends on the assumed damping. By axis, the lowest plasmons are: none under 8 eV (a zero at 0.88 eV is too damped) across c and 1.80 eV along c.", "Up to 8 eV, the mean ε₂ of the transitions between bands has a local peak of 42 at 2.2 eV. For light polarised along c, the ε₂ of the transitions between bands is already over 1 at 0.3 eV, the lowest energy that is looked at, so no onset is given. It is over 1 at the plasmon, so no clear window, in which it would stay under 1, opens there.", "At 633 nm, by axis, ε is 13 + 52i across c and 5.2 + 3.5i along c. Depending on the polarisation, it reflects 65% across c and 21% along c, a contrast of 45 points by the unrounded values.", "Between 0.5 and 5 eV, a small sphere of it in water absorbs with its most prominent peak at 1.70 eV, where its cross-section for each volume is 16 μm² per μm³ and ε is −2.8 + 4.2i for the polarisation that absorbs most. By 5 eV that cross-section has risen further, to 46. The sphere's plasmon needs ε₁ near −3.5 and a small ε₂.", "From 1.43 eV to 1.48 eV the crystal is hyperbolic: ε₁ is negative for one polarisation and positive for another, and in both larger in size than ε₂. The loss matters least at 1.44 eV, where ε is 28 + 27i across c and −11 + 6.3i along c. Its lower end is set by the positive ε₁, and just beyond it ε is 26 + 26i across c. Its upper end is set by the positive ε₁, and just beyond it ε is 32 + 33i across c."]}, "run_times": {"this_property": ["r²SCAN single point with independent-particle optics (10 atoms, 320 k-points, 80-point k-mesh for the optics, 85 bands, k·p interpolation between the k-points): 64 s on 4 vCPUs (AMD EPYC)."]}}